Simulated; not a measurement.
{"formula": "MnSn2Cl6", "space_group": "P4_2/mnm", "property": "orbital make-up of the electronic states", "method": {"name": "r²SCAN+U+rVV10 (U = 1.7 eV on Mn), with Löwdin's projections of the states", "program": "our DFT code", "known_error": "In our tests on eleven compounds of Cr to Ni, VASP's U, which acts on other orbitals than our DFT code's, gave the d states 1 to 9 points more of the valence edge, in one made the lowest empty state another band's, and moved the d states' centre up by up to 0.4 eV and the anion's p down by up to 0.6 in the five where those were compared, while another choice of orbitals often changes a share by 10 to 60% of itself."}, "notes": ["Our DFT code projects the states on free atoms' orbitals, made orthogonal by Löwdin's method, and our own script averages over energy, so counts and shares are approximate.", "A shell's centre is the mean energy of the middle 80% of its filled states, over all its element's atoms, and its marks are the means around their 10% and 90% points. Its count includes its share of the bonds, so a formally empty shell has one too.", "Energies are from the valence-band top, and states are counted down to −12 eV, or −17 for Sn 5s, Sn 5p and Cl 3p. A shell may have gaps between its marks, so its centre is a mean and needn't be a level. Weight in a distant band can pull a mark far out, and the centre too.", "The U lowers the filled states of the shell that it acts on and raises the empty ones, so these figures depend on its size.", "The shares of the highest filled and the lowest empty state are means over any states that are degenerate with them. Those within 0.3 eV can differ, since a flatter band nearby can outweigh that state.", "The rest of the states lies in shells that aren't named, such as most elements' outer s, or in no orbital, as between the atoms. Most metals' empty p shells aren't projected on, so their neighbours' counts and shares take in part of that weight.", "These states are calculated without spin–orbit coupling, which would split Sn 5p.", "The remaining notes are on the crystal's structure and ground state.", "In our tests on five chlorides and bromides, the gap in r²SCAN with a U was up to 1.5 eV too narrow.", "r²SCAN+U+rVV10 can choose the wrong magnetic order, or give one to a crystal that really has none."], "values": {"filled_shells": {"Mn 3d": {"electrons_per_atom": 5.2, "centre_eV": -3.54, "lower_mark_eV": -4.8, "upper_mark_eV": -1.5}, "Sn 5s": {"electrons_per_atom": 2.0, "centre_eV": -4.8, "lower_mark_eV": -7.8, "upper_mark_eV": -0.4}, "Sn 5p": {"electrons_per_atom": 1.3, "centre_eV": null, "lower_mark_eV": null, "upper_mark_eV": -2.6}, "Cl 3p": {"electrons_per_atom": 5.5, "centre_eV": -3.0, "lower_mark_eV": -4.9, "upper_mark_eV": -1.5}}, "shares_within_0.3_eV_of_the_valence_band_top_percent": {"Cl 3p": 61, "Sn 5s": 32, "Mn 3d": 5, "Sn 5p": 1, "the rest": 2}, "shares_within_0.3_eV_of_the_conduction_band_bottom_percent": {"Sn 5p": 65, "Mn 3d": 8, "Cl 3p": 7, "the rest": 19}, "shares_of_the_highest_filled_state_percent": {"Cl 3p": 62, "Sn 5s": 33, "Mn 3d": 3, "the rest": 1}, "shares_of_the_lowest_empty_state_percent": {"Sn 5p": 67, "Cl 3p": 7, "Mn 3d": 2, "the rest": 24}}, "structure": {"cell": {"a": 6.416, "c": 12.293}, "sites": [["Mn", "2a", 0, 0, 0], ["Sn", "4e", 0, 0, 0.3337], ["Cl", "4f", 0.2804, 0.2804, 0], ["Cl", "8j", 0.3105, 0.3105, 0.3473]], "relaxed_in": "r²SCAN+U+rVV10 (U = 1.7 eV on Mn)", "starting_structure": "a calculated one from the Alexandria database"}, "ground_state": {"method": "r²SCAN+U+rVV10", "program": "our DFT code", "energy_above_hull_meV_per_atom": 69, "magnetic_order": "antiferromagnetic"}, "notes_on_the_results": {"notes": ["Part of Sn 5p lies far down, among the s bands, which pull its lower mark down to −15.3 eV, and can pull its centre too, which comes out at −5.55 eV, so neither is given as a value."]}, "run_times": {"this_property": ["Our DFT code, r²SCAN+U+rVV10 single point with density of states (36 atoms, 36 k-points, 225-point k-mesh for the density of states, spin-polarised): 6.0 min on 16 vCPUs (Intel Xeon)."]}}